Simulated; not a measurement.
{"material": "amorphous SiO₂/largely crystalline HfO₂ with an oxide layer of 75% Pb and 25% Th", "family": "dipole layers between amorphous silica and largely crystalline hafnia", "design": {"dopant": "Pb", "codopant": "Th", "share": 25}, "added_cations_1e14_per_cm2": {"Pb": 5.44, "Th": 1.81}, "method": "Learned potentials made this structure. NEP89 quenched the two films, and PET-MAD relaxed them, and then, with every mass set to 25 u, melted the middle of the stack at 5000 K, held it at 3200 K for 4.5 ps, cooled it to 1400 K in 9 ps and then to 100 K, and relaxed it. r²SCAN at 500 eV (PAW, Γ point, dipole correction) then relaxed it for up to 12 steps, towards 0.12 eV/Å. Atoms tagged 0 stayed where the potentials put them, and those tagged 2 moved as one body. The undoped stacks' and crystalline oxides' values were calculated beforehand in the DFT code, with the same PAW files. A threshold shift is the vacuum step of a blank, which is the same stack with a layer of HfO₂, less this stack's.", "check_against_measurements": "This method missed its check: for six elements, differences between mean shifts were 0.32 V off, where 0.25 was allowed and predicting no change gives 0.44. That supports a large change's direction, and not its size. The other quantities are unchecked. No measured shift was compared for Pb. No measured shift was compared for Th.", "limits": "There is no silicon channel, gate metal or fixed charge, and the layer was put at the interface by hand. The potentials have no explicit long-range electrostatics. PET-MAD's energies favour large dipoles more than r²SCAN's do, so it probably exaggerates differences between layers. The slab's free faces can set its gap. The melt's height is fixed by an assumed volume for each oxide, which the added thickness mostly repeats.", "note": "This is one small glass. Its step scatters from glass to glass by 0.6 to 1.2 V, depending on the layer, so only the mean of many is a prediction. A state's shares are as the DFT code divides it among the atoms, and another division would give other shares.", "zero_of_the_shifts": "The blank only adds HfO₂ to HfO₂, which should shift nothing, yet its vacuum step lies 0.26 ± 0.05 V from that of the stack with no layer, for an unknown cause. So the zero of these shifts is unsure by about that much, and those from the blank were mostly more negative than the measured ones.", "threshold_shift_of_all_cells_V": {"mean": -0.705, "standard_error": 0.078, "cells": 128, "mean_from_the_stack_with_no_layer": -0.44}, "r2SCAN": {"vacuum_step_hafnia_less_silica_eV": -1.815, "slab_gap_eV": 3.515, "highest_filled_state_shares": {"Si": 0.03, "O": 0.73, "Hf": 0.0, "Pb": 0.23, "Th": 0.0}, "lowest_empty_state_shares": {"Si": 0.01, "O": 0.44, "Hf": 0.48, "Pb": 0.05, "Th": 0.02}, "threshold_shift_V": 0.342, "largest_force_left_eV_per_angstrom": 0.101, "dopants": {"Pb": {"effective_coordination_number": 4.05, "oxygen_bond_angstrom": 2.417, "share_of_its_oxygens_on_Si": 0.5, "share_of_its_oxygens_on_Hf": 0.5}, "Th": {"effective_coordination_number": 5.32, "oxygen_bond_angstrom": 2.302, "share_of_its_oxygens_on_Si": 0.36, "share_of_its_oxygens_on_Hf": 0.55}}, "Si_O_Si_bridges": 42, "oxygens_on_one_Si": 12, "O_O_bonds": 0}, "structure_from_the_learned_potentials": {"cell_angstrom": [10.5, 10.5, 30.0], "elements": "Si Si O O O O O Si O O Si O O O Si O O O Si O O Si Si O O O O Si O O O O Si O Si O Si O Si O O O O O Si O Si Si Si O O Si Si O O O O O O Si O O O O O Si O Si Si O Si O O O O Hf O Hf Hf Hf O O O O O O Hf Hf Hf O O O Hf Hf Hf O O O O O Hf O O O O Hf Hf O O Hf O Hf O O O Hf Hf O O O Hf Hf O O Hf O Hf Hf O Hf O Hf O O O O O O O O O O O O O O Pb O Pb O O Pb Pb Pb O O O Th O Th Pb O", "tags": "000111010100000011001001000110110001111011011111100000000101101100010110222122122112112112122112112122221111222212121212121111222122111111112222111111111111111111", "positions_angstrom": [[7.484, 8.54, 6.456], [7.099, 0.85, 6.445], [1.597, 6.34, 6.114], [5.397, 0.403, 12.28], [4.28, 3.25, 13.428], [6.655, 3.105, 14.494], [4.735, 9.194, 9.123], [3.512, 7.804, 11.761], [6.748, 2.186, 5.578], [10.161, 1.15, 11.532], [2.865, 2.581, 6.581], [6.34, 3.605, 7.689], [8.898, 7.745, 6.503], [1.711, 3.65, 6.144], [1.023, 4.974, 6.755], [5.766, 0.5, 7.344], [6.821, 7.276, 11.851], [6.469, 2.611, 11.796], [5.43, 6.338, 6.22], [4.28, 2.982, 5.941], [6.029, 4.992, 12.676], [6.027, 9.98, 8.595], [9.657, 0.68, 8.275], [0.339, 3.743, 10.683], [5.428, 6.012, 7.835], [2.886, 7.628, 8.071], [1.308, 4.886, 8.357], [3.104, 4.109, 14.212], [1.185, 6.02, 10.947], [9.919, 5.189, 6.564], [6.528, 0.432, 9.853], [0.059, 6.443, 13.468], [6.574, 5.019, 8.472], [10.076, 2.051, 9.069], [5.82, 3.424, 6.148], [1.918, 1.675, 10.386], [5.804, 1.316, 11.032], [2.314, 2.94, 15.032], [5.902, 3.42, 13.107], [6.456, 7.503, 5.79], [4.499, 1.933, 10.299], [8.073, 10.135, 11.981], [7.07, 8.876, 8.004], [2.362, 7.284, 12.786], [5.921, 6.018, 11.396], [6.405, 5.135, 10.084], [1.356, 6.033, 12.621], [1.854, 2.037, 16.317], [9.437, 10.21, 11.145], [3.097, 2.569, 8.18], [2.08, 8.963, 5.984], [1.762, 10.338, 6.815], [2.645, 7.499, 6.466], [8.332, 1.097, 7.464], [2.472, 10.2, 8.259], [7.482, 9.965, 5.644], [10.321, 6.966, 8.514], [2.775, 8.615, 10.542], [4.007, 6.961, 5.777], [1.437, 4.733, 9.955], [4.365, 8.695, 12.778], [2.395, 1.121, 6.06], [9.351, 10.134, 9.488], [2.906, 4.092, 10.245], [0.201, 0.15, 7.144], [9.241, 6.435, 7.393], [7.943, 5.784, 8.084], [0.361, 2.139, 10.473], [3.154, 8.936, 8.992], [10.324, 8.908, 11.528], [3.146, 2.551, 9.774], [5.884, 4.93, 5.492], [5.687, 4.147, 22.492], [5.69, 7.648, 22.485], [8.215, 0.654, 22.686], [9.55, 1.457, 17.925], [8.212, 7.652, 22.683], [4.431, 0.647, 24.069], [5.787, 3.962, 20.307], [9.68, 4.15, 24.081], [2.961, 7.644, 22.676], [6.014, 5.084, 16.262], [3.509, 5.39, 15.127], [0.44, 0.66, 22.488], [5.298, 10.39, 15.111], [1.579, 5.645, 20.778], [4.432, 4.146, 24.074], [6.589, 0.709, 20.13], [2.93, 6.425, 19.548], [5.721, 2.4, 24.449], [9.475, 5.408, 19.685], [0.436, 4.148, 22.498], [9.681, 7.651, 24.07], [4.725, 6.593, 16.488], [0.254, 4.128, 20.448], [3.281, 2.393, 24.504], [1.002, 8.09, 16.233], [4.938, 2.085, 19.964], [0.472, 9.402, 24.432], [6.047, 7.587, 15.281], [1.849, 9.398, 22.965], [0.438, 7.646, 22.487], [2.965, 0.651, 22.678], [3.282, 9.396, 24.49], [7.188, 2.51, 20.906], [6.389, 3.12, 16.555], [7.897, 5.815, 18.573], [2.974, 0.282, 18.702], [8.531, 5.906, 24.502], [9.684, 0.652, 24.072], [5.691, 0.658, 22.49], [1.845, 2.398, 22.978], [2.933, 6.218, 17.6], [5.72, 9.399, 24.436], [4.007, 4.684, 19.766], [7.097, 5.9, 22.974], [3.062, 2.16, 19.286], [8.212, 4.151, 22.695], [3.802, 8.649, 16.995], [3.282, 5.9, 24.5], [6.044, 7.741, 20.144], [7.099, 9.402, 22.973], [8.607, 6.378, 16.819], [8.53, 0.393, 19.489], [4.589, 0.064, 17.004], [10.151, 2.835, 19.104], [4.429, 7.645, 24.064], [1.844, 5.895, 22.977], [8.533, 9.401, 24.501], [1.888, 9.196, 17.628], [0.471, 5.902, 24.448], [7.097, 2.402, 22.98], [1.812, 2.631, 20.763], [6.95, 9.384, 20.924], [4.126, 7.827, 20.147], [4.846, 2.097, 17.1], [6.732, 5.886, 20.682], [1.356, 8.1, 19.268], [8.472, 8.407, 14.486], [8.218, 7.81, 19.257], [8.533, 2.4, 24.508], [5.72, 5.899, 24.441], [0.473, 2.397, 24.451], [2.961, 4.147, 22.692], [6.826, 4.071, 18.553], [4.393, 6.557, 11.179], [7.737, 8.595, 16.682], [5.879, 10.229, 18.527], [3.573, 0.325, 13.633], [2.568, 0.539, 16.197], [0.267, 1.794, 16.35], [1.076, 5.909, 16.255], [0.133, 8.77, 13.954], [7.744, 5.937, 14.676], [0.056, 10.104, 18.17], [7.901, 1.95, 17.008], [5.977, 6.955, 18.216], [9.789, 9.031, 19.987], [2.034, 4.643, 13.096], [6.582, 9.111, 13.302], [9.421, 7.047, 10.524], [2.25, 2.894, 17.648]]}, "structure_after_r2SCAN": {"cell_angstrom": [10.5, 10.5, 30.0], "elements": "Si Si O O O O O Si O O Si O O O Si O O O Si O O Si Si O O O O Si O O O O Si O Si O Si O Si O O O O O Si O Si Si Si O O Si Si O O O O O O Si O O O O O Si O Si Si O Si O O O O Hf O Hf Hf Hf O O O O O O Hf Hf Hf O O O Hf Hf Hf O O O O O Hf O O O O Hf Hf O O Hf O Hf O O O Hf Hf O O O Hf Hf O O Hf O Hf Hf O Hf O Hf O O O O O O O O O O O O O O Pb O Pb O O Pb Pb Pb O O O Th O Th Pb O", "tags": "000111010100000011001001000110110001111011011111100000000101101100010110222122122112112112122112112122221111222212121212121111222122111111112222111111111111111111", "positions_angstrom": [[7.484, 8.54, 6.456], [7.099, 0.85, 6.445], [1.597, 6.34, 6.114], [5.5, 0.388, 12.172], [4.351, 3.054, 13.14], [6.731, 2.813, 14.248], [4.735, 9.194, 9.123], [3.557, 7.745, 11.716], [6.748, 2.186, 5.578], [10.212, 1.132, 11.525], [2.865, 2.581, 6.581], [6.34, 3.605, 7.689], [8.898, 7.745, 6.503], [1.711, 3.65, 6.144], [1.023, 4.974, 6.755], [5.766, 0.5, 7.344], [6.88, 7.18, 11.794], [6.595, 2.598, 11.578], [5.43, 6.338, 6.22], [4.28, 2.982, 5.941], [6.058, 4.901, 12.627], [6.027, 9.98, 8.595], [9.657, 0.68, 8.275], [0.376, 3.735, 10.675], [5.428, 6.012, 7.835], [2.886, 7.628, 8.071], [1.308, 4.886, 8.357], [3.232, 3.924, 13.988], [1.253, 6.009, 10.915], [9.919, 5.189, 6.564], [6.624, 0.409, 9.787], [0.165, 6.321, 13.455], [6.574, 5.019, 8.472], [10.076, 2.051, 9.069], [5.82, 3.424, 6.148], [1.947, 1.666, 10.38], [5.878, 1.294, 10.923], [2.448, 2.771, 14.825], [5.98, 3.295, 12.924], [6.456, 7.503, 5.79], [4.538, 1.869, 10.22], [8.157, 10.077, 11.906], [7.07, 8.876, 8.004], [2.451, 7.2, 12.779], [5.941, 5.946, 11.369], [6.411, 5.069, 10.069], [1.451, 5.95, 12.574], [1.964, 1.793, 16.048], [9.538, 10.177, 11.121], [3.097, 2.569, 8.18], [2.08, 8.963, 5.984], [1.762, 10.338, 6.815], [2.645, 7.499, 6.466], [8.332, 1.097, 7.464], [2.472, 10.2, 8.259], [7.482, 9.965, 5.644], [10.321, 6.966, 8.514], [2.782, 8.574, 10.534], [4.007, 6.961, 5.777], [1.482, 4.71, 9.94], [4.443, 8.663, 12.668], [2.395, 1.121, 6.06], [9.423, 10.106, 9.47], [2.953, 4.072, 10.229], [0.201, 0.15, 7.144], [9.241, 6.435, 7.393], [7.943, 5.784, 8.084], [0.388, 2.131, 10.461], [3.154, 8.936, 8.992], [10.448, 8.894, 11.508], [3.18, 2.529, 9.763], [5.884, 4.93, 5.492], [6.097, 3.569, 22.074], [6.099, 7.069, 22.068], [8.624, 0.075, 22.269], [9.717, 1.009, 17.588], [8.621, 7.074, 22.266], [4.84, 0.069, 23.652], [6.224, 3.434, 19.912], [10.09, 3.571, 23.664], [3.37, 7.066, 22.259], [6.239, 4.749, 16.032], [3.802, 5.158, 14.836], [0.85, 0.082, 22.07], [5.472, 10.323, 14.844], [1.977, 5.116, 20.429], [4.842, 3.567, 23.657], [6.838, 0.181, 19.773], [3.319, 5.921, 19.23], [6.13, 1.821, 24.032], [10.187, 4.814, 18.827], [0.846, 3.569, 22.081], [10.09, 7.072, 23.652], [4.982, 6.256, 16.159], [0.695, 3.514, 19.999], [3.691, 1.815, 24.086], [1.148, 7.783, 16.075], [5.28, 1.6, 19.722], [0.882, 8.824, 24.015], [6.268, 7.367, 15.049], [2.258, 8.82, 22.547], [0.848, 7.068, 22.07], [3.374, 0.072, 22.261], [3.691, 8.817, 24.073], [7.579, 1.95, 20.49], [6.571, 2.788, 16.285], [8.425, 5.347, 18.162], [3.289, -0.035, 18.34], [8.94, 5.327, 24.085], [10.094, 0.073, 23.655], [6.101, 0.079, 22.072], [2.254, 1.819, 22.56], [3.191, 5.972, 17.314], [6.13, 8.82, 24.019], [4.413, 4.152, 19.303], [7.506, 5.322, 22.557], [3.513, 1.881, 18.816], [8.622, 3.572, 22.278], [4.057, 8.384, 16.635], [3.692, 5.322, 24.083], [6.483, 7.149, 19.813], [7.509, 8.824, 22.556], [8.998, 5.987, 16.403], [8.718, -0.174, 19.027], [4.766, -0.21, 16.693], [10.216, 2.139, 19.046], [4.839, 7.066, 23.647], [2.254, 5.316, 22.56], [8.943, 8.822, 24.084], [2.196, 8.795, 17.434], [0.88, 5.324, 24.031], [7.506, 1.823, 22.562], [2.222, 2.14, 20.333], [7.31, 8.838, 20.517], [4.564, 7.284, 19.788], [4.971, 1.883, 17.006], [7.222, 5.301, 20.325], [1.716, 7.793, 19.116], [8.635, 8.242, 14.295], [8.714, 7.222, 19.017], [8.942, 1.822, 24.091], [6.13, 5.32, 24.024], [0.882, 1.819, 24.034], [3.37, 3.568, 22.274], [7.251, 3.65, 18.183], [4.42, 6.491, 11.134], [7.864, 8.29, 16.584], [6.151, 9.868, 18.094], [3.611, 0.288, 13.384], [2.756, 0.35, 15.883], [0.384, 1.495, 16.015], [1.023, 5.617, 16.087], [0.283, 8.723, 13.933], [8.1, 5.878, 14.227], [0.406, 9.78, 17.921], [8.041, 1.511, 16.678], [6.439, 6.626, 17.852], [10.132, 8.695, 19.725], [2.11, 4.531, 12.969], [6.673, 9.062, 13.206], [9.484, 7.047, 10.52], [2.263, 2.62, 17.433]]}, "run_times": ["melt and quench of 2 cells with the learned potential PET-MAD, 64 runs (162 atoms): 2,107 to 6,017 s each on 4 vCPUs (AMD EPYC, Intel Xeon).", "r²SCAN relaxation, 128 runs (162 atoms): 150 to 1,161 s each on 16 vCPUs (AMD EPYC, Intel Xeon).", "HSE06 single point, 4 runs (162 atoms): 513 to 1,019 s each on 16 vCPUs (AMD EPYC, Intel Xeon)."]}